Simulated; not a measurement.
{"fragment": "CHCHCHC", "formula": "C4H3", "face": "TiN(100)", "about": "Part of a network of reactions for the thermal atomic layer deposition of TiN on itself. The slab was cut from the crystal at rev-vdW-DF2's lattice (a = 4.230 Å), and is 6.4 Å thick, with its lowest 50% of atoms held and N and Ti outermost. In rev-vdW-DF2 it had the lowest surface energy of 6 endings with the film's own formula, of 6 low-index faces that aren't polar, each in its smallest cell. In rev-vdW-DF2's tests of this slab with Cl, CO and an adatom, a finer k-mesh than the energies' moved an energy of adsorption by up to 0.03 eV (1.4%), a wider cell (where the site was the same) by 0.010 eV (0.5%), and more held layers by 0.12 eV (6.2%), where the percentages are of those energies' mean size. Its low work function can bring the program's warning of density in the vacuum, but 7.5 Å more vacuum moved the energies of NH₃, NH₂ and Br by under 0.001 eV (0.1% of their binding). Vibrations are taken on a rigid slab, so by the reduced mass the stretch of a bond to one of its N, other than H's, can be a quarter or more too low.", "method": "Plane-wave PAW DFT. rev-vdW-DF2 made the structures and vibrations, from starts that learned potentials proposed, and r²SCAN+rVV10, optB88-vdW and RPBE are single points on those structures. optB88-vdW is close kin to rev-vdW-DF2, so their agreement shows little, and RPBE has no dispersion, so it binds large fragments too weakly. A star marks what is adsorbed. Each fragment is alone in its cell on a clean face, where a film that grows is crowded and rough. Energies are electronic, with no zero-point energy unless they say so. The slab is Ti48N48, with its lowest 48 atoms held, in a cell of 1.07 nm² by 22.5 Å, with a dipole correction. Its k-mesh is 2×2 shifted for structures and 3×3 for energies, which are extrapolated from a Gaussian smearing of 0.2 eV. Each energy had a search for lower electronic states. rev-vdW-DF2's also tested for a magnet, and the other methods have spin only where it found one. Free molecules and solids were relaxed in rev-vdW-DF2 too, in cells and meshes of their own, and each method has one cutoff for them and the slab. Atoms count as bonded within 1.22 times the sum of their covalent radii plus 0.1 Å, and hollows of different stacking aren't told apart. Wavenumbers are with the slab held still, so by the reduced mass the stretch of a bond to one of its atoms is too low, by up to about half where that atom is much the lighter.", "search": "The learned potential PET-MAD relaxed 112 starts, which were made by docking it at random sites. It then tried 64 changes to the lowest. Another learned potential relaxed 144 more starts. DFT relaxed 2 of the proposed structures.", "known_errors": ["Against 9 binding energies of H, O and small molecules on Ru, Rh and Ir, derived from measurements, the mean absolute error was 0.33 eV (29% of the mean size) in rev-vdW-DF2, 0.49 (43%) in r²SCAN+rVV10, 0.33 (29%) in optB88-vdW and 0.29 (25%) in RPBE. In rev-vdW-DF2, all of them were too strong. RPBE's error is mostly that of NH₃ and two alkanes, which it binds too weakly or not at all. In rev-vdW-DF2, 7 differences between them of over 0.2 eV (0.61 on average) were 25% off, and 100% had the right sign. So rev-vdW-DF2 missed our pass mark (0.2 eV and 25%, with differences under 50% off and 85% right in sign). Trends between faces are barely tested. No measured case had a halogen, a precursor or a large ligand, or was on Mo or a compound.", "A random 75 early fragments were searched again, about three times as hard and from another seed. In rev-vdW-DF2 that found a state over 0.1 eV lower (3% of a mean formation energy) in 6 of them, by at most 0.8 eV. The larger ones among them had had about 50 to 65 starts on PET-MAD, where later ones have 112."], "first_starts_that_became_something_else_on_PET-MAD": {"cyclo[CCHCHCH]*": 5, "CHCHCH* + C*": 3, "cyclo[CCH(CH)CH]*": 2, "CHCHCCH*": 2}, "formation_energy_eV": {"reaction": "4 CH4(g) → CHCHCHC* + 6.5 H2(g)", "rev-vdW-DF2": 6.15, "r²SCAN+rVV10": 6.61, "optB88-vdW": 6.01, "RPBE": 7.33, "range": "1.32 eV, 20% of their mean size (0.60 eV without RPBE)", "signs": "agree"}, "in_rev-vdW-DF2": {"bonded": "C to 1 N and 2 Ti; C to 1 Ti", "bonds_to_the_slab_Å": {"C1–N(s)": [1.4], "C1–Ti(s)": [2.08, 2.37], "C6–Ti(s)": [2.11]}, "own_bonds_Å": {"C1–C2": 1.39, "C2–H3": 1.09, "C2–C4": 1.44, "C4–H5": 1.1, "C4–C6": 1.36, "C6–H7": 1.1}, "bader_charge_e": -0.67, "bader_charges_e": {"C1": -0.1, "C2": -0.09, "H3": 0.01, "C4": -0.06, "H5": -0.01, "C6": -0.41, "H7": -0.02}, "work_function_eV": {"clean": 3.17, "with_it": 3.67}, "d_band_centre_of_the_bonded_atoms_when_clean_eV": 0.79, "largest_move_of_a_slab_atom_Å": 0.27, "wavenumbers_cm-1": "81 165 180 338 379 459 512 636 653 797 844 940 976 1115 1263 1299 1413 1499 2949 2979 3040", "poses_and_their_eV_above_it_on_the_structures_mesh": [["C to 1 N and 2 Ti; C to 1 Ti", 0.0], ["C to 1 N and 2 Ti (×2)", 0.45]], "structure_Å": "C1 0.00 0.00 1.24; C2 0.43 0.54 2.44; H3 -0.37 0.73 3.17; C4 1.78 0.66 2.92; H5 1.86 0.93 3.98; C6 2.90 0.42 2.18; H7 3.85 0.48 2.74; Ti(s) 0.25 1.95 -0.08; Ti(s) -1.48 -0.63 -0.07; N(s) 0.76 -0.22 0.08; Ti(s) 2.91 0.23 0.08"}, "run_times": ["a search for a fragment's poses with the learned potential PET-MAD (103 atoms): 616 s on 16 vCPUs (Intel Xeon).", "relaxations with a learned potential, and not DFT (103 atoms): 29 s on one shared H100.", "rev-vdW-DF2 relaxation of a slab, 3 runs (96 to 103 atoms): 72 to 254 s each on 16 vCPUs (Intel Xeon).", "rev-vdW-DF2 single point on a slab, with a search for lower electronic states, 3 runs (96 to 103 atoms): 50 to 317 s each on 16 vCPUs (AMD EPYC, Intel Xeon).", "r²SCAN+rVV10 single point on a slab, with a search for lower electronic states, 2 runs (96 to 103 atoms): 131 to 301 s each on 16 vCPUs (AMD EPYC, Intel Xeon).", "optB88-vdW single point on a slab, with a search for lower electronic states, 2 runs (96 to 103 atoms): 105 to 344 s each on 16 vCPUs (Intel Xeon).", "RPBE single point on a slab, with a search for lower electronic states, 2 runs (96 to 103 atoms): 47 to 107 s each on 16 vCPUs (Intel Xeon).", "rev-vdW-DF2 force constants of an adsorbate by finite differences in the DFT code, 2 runs (103 atoms): 267 to 510 s each on 16 vCPUs (AMD EPYC, Intel Xeon)."]}